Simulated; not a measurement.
{"formula": "Ba2NF", "space_group": "R3m", "property": "spin–orbit splittings at the band edges", "method": {"name": "r²SCAN with spin–orbit coupling", "program": "dft", "known_error": "In our tests on 11 semiconductors with no atom heavier than tellurium, r²SCAN's split-off energies were typically 5% under the measured ones (in Carrier and Wei, arXiv:cond-mat/0403409), while its gaps are usually too narrow, and its spin splittings have had only one test against measurement (Sakano et al., arXiv:1205.3005)."}, "notes": ["The bands, and so the gap, were made self-consistent with spin–orbit coupling, with no atom moved.", "Coordinates of k are in the reciprocal axes of the conventional cell.", "The remaining notes are on the crystal's structure and ground state.", "The gap in r²SCAN is typically 20 to 30% too narrow, by our tests."], "structure": {"cell": {"a": 3.907, "c": 20.638}, "sites": [["Ba", "3a", 0, 0, 0], ["Ba", "3a", 0, 0, 0.185], ["N", "3a", 0, 0, 0.5924], ["F", "3a", 0, 0, 0.7609]], "relaxed_in": "r²SCAN", "starting_structure": "a calculated one from the Alexandria database"}, "values": {"r²SCAN_gap_without_the_coupling_eV": 1.73, "r²SCAN_gap_with_the_coupling_eV": 1.71, "valence_top_at": "near k = (0.32, 0.34, 0.68)", "conduction_bottom_at": "zone-boundary point k = (0, 0.5, 1)", "valence_spin_splitting_meV": 18, "conduction_spin_splitting_meV": 0, "conduction_spin_splitting_coefficient_α_eV_Å": 0.06}, "ground_state": {"method": "r²SCAN", "program": "dft", "energy_above_hull_meV_per_atom": 20, "magnetic_order": "none"}, "notes_on_the_results": {"notes": ["Without the coupling, neither edge is a threefold level that lies clear of the other bands, so no split-off energy is given.", "Spins at the valence edge: the band's two branches lie 18 meV apart. The edge is a valley away from the k-points at which time reversal makes them meet, so it has no linear coefficient. Of such points the band comes nearest to the edge at the zone-boundary point k = (0, 0.5, 1), 54 meV lower, near which its branches part by 2αk, with α of 0.14 eV Å along [1 0 0] and next to nothing across it.", "Spins at the conduction edge: the band's two branches lie within 1 meV of each other. Near the zone-boundary point k = (0, 0.5, 1) they part by 2αk, with a linear coefficient α of 0.06 eV Å along [1 0 0], under 0.05 along [1 2 −3], and next to nothing at right angles to both. The spins turn the opposite way to k as k goes round the point, in Dresselhaus's pattern. Their component along any one axis makes up at most 70% of their squared length, with each direction of k weighted by its splitting squared. The points that are equivalent to it, or nearly, have other axes, and over them all the share is 65%. Rashba's pattern makes up 5% of the spins' squared length, with the same weights.", "The remaining notes are on the crystal's structure and ground state.", "The crystal's relaxation began in space group Cm with 4 atoms in the primitive cell, and ended within 0.03 Å of the higher symmetry of space group R3m.", "The crystal lies 20 meV per atom above another structure of this formula, one from the Materials Project in space group R-3m."]}, "run_times": {"this_property": ["r²SCAN+SOC single point with band energies (4 atoms, 96 k-points, with a search for the band edges over many further k-points): 15 s on 16 vCPUs (AMD EPYC)."]}}